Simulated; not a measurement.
{"formula": "Ca2Cu7Al3", "space_group": "P2/m", "property": "electric field gradients and quadrupole couplings", "method": {"name": "r²SCAN", "program": "dft", "known_error": "In our tests on 74 crystals, 83 quadrupole couplings of various elements lay typically 10% from the measured ones, and within 25% four times in five, though small ones can be far off."}, "notes": ["The gradients are for atoms at rest. Vzz is the tensor's principal value of largest size. A coupling is the size of eQVzz/h, for the isotope's tabulated quadrupole moment Q (Stone, IAEA, INDC(NDS)-0833, 2021). A site's number counts its element's sites in the structure's order."], "caution": "Some of these results are doubtful; see the notes after them.", "structure": {"cell": {"a": 5.184, "b": 4.083, "c": 8.908, "beta": 90.77}, "sites": [["Ca", "2m", 0.2506, 0, 0.2458], ["Cu", "1b", 0, 0.5, 0], ["Cu", "1e", 0.5, 0.5, 0], ["Cu", "1f", 0, 0.5, 0.5], ["Cu", "2m", 0.2487, 0, 0.5846], ["Cu", "2m", 0.2495, 0, 0.917], ["Al", "1h", 0.5, 0.5, 0.5], ["Al", "2n", 0.2395, 0.5, 0.7554]], "relaxed_in": "r²SCAN", "starting_structure": "a calculated one from the Open Quantum Materials Database"}, "values": {"sites": {"Ca": {"Vzz_1e21_V_per_m2": 2.08, "asymmetry": 0.18, "isotope": "43Ca", "quadrupole_coupling_size_MHz": 2.05, "highest_NQR_line_MHz": 0.438}, "Cu1": {"Vzz_1e21_V_per_m2": 4.07, "asymmetry": 0.04, "Vzz_axis": "at 55° to its shortest bond (to Al)", "isotope": "63Cu", "quadrupole_coupling_size_MHz": 21.7, "highest_NQR_line_MHz": 10.8}, "Cu2": {"Vzz_1e21_V_per_m2": 3.93, "asymmetry": 0.03, "Vzz_axis": "at 86° to its shortest bond (to Cu)", "isotope": "63Cu", "quadrupole_coupling_size_MHz": 20.9, "highest_NQR_line_MHz": 10.4}, "Cu3": {"Vzz_1e21_V_per_m2": -3.56, "asymmetry": 0.78, "Vzz_axis": "along b", "isotope": "63Cu", "quadrupole_coupling_size_MHz": 19.0, "highest_NQR_line_MHz": 10.4}, "Cu4": {"Vzz_1e21_V_per_m2": -1.66, "asymmetry": 0.78, "Vzz_axis": "along b", "isotope": "63Cu", "quadrupole_coupling_size_MHz": 8.84, "highest_NQR_line_MHz": 4.85}, "Cu5": {"Vzz_1e21_V_per_m2": -2.18, "asymmetry": 0.45, "Vzz_axis": "along b", "isotope": "63Cu", "quadrupole_coupling_size_MHz": 11.6, "highest_NQR_line_MHz": 5.98}, "Al1": {"Vzz_1e21_V_per_m2": 1.43, "asymmetry": 0.48, "isotope": "27Al", "quadrupole_coupling_size_MHz": 5.06, "highest_NQR_line_MHz": 1.46}, "Al2": {"Vzz_1e21_V_per_m2": 1.48, "asymmetry": 0.04, "isotope": "27Al", "quadrupole_coupling_size_MHz": 5.23, "highest_NQR_line_MHz": 1.57}}}, "ground_state": {"method": "r²SCAN", "program": "dft", "energy_above_hull_meV_per_atom": 5, "magnetic_order": "none"}, "notes_on_the_results": {"notes": ["At Cu3, a coarser mesh of k-points changes the gradient by 6%.", "At Cu4, a coarser mesh of k-points changes the gradient by 10%.", "By Löwdin's projections, Cu1's d orbitals hold 9.76 electrons, and dxy + dx²−y² − (dxz + dyz)/2 − dz² is −0.02, with z along the axis of Vzz; Cu2's d orbitals hold 9.76 electrons, and dxy + dx²−y² − (dxz + dyz)/2 − dz² is −0.02, with z along the axis of Vzz; Cu3's d orbitals hold 9.73 electrons, and dxy + dx²−y² − (dxz + dyz)/2 − dz² is −0.03, with z along the axis of Vzz. These counts move charge from anions to cations, so they compare only between sites with like neighbours, and to about 0.03 electron. A positive imbalance makes Vzz more positive, but uneven p orbitals, which aren't counted, often outweigh it.", "At Ca, Al1 and Al2, a coarser mesh of k-points may change the gradient by up to a quarter, or by 0.04 × 10²¹ V/m² where it is small."]}, "run_times": {"this_property": ["r²SCAN single point with electric field gradients, 2 runs (12 atoms): 16 s (448 k-points) and 33 s (960 k-points) on 16 vCPUs (AMD EPYC).", "r²SCAN single point (12 atoms, 448 k-points): 23 s on 16 vCPUs (AMD EPYC).", "Together these used 19 vCPU-minutes."]}}